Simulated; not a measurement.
{"formula": "Ca5Ga2As6", "space_group": "Pbam", "property": "point defect", "of": {"defect": "S on As's site", "site": ["As", "4h", 0.1561, 0.0976, 0.5]}, "method": {"name": "r²SCAN supercell at one k-point, searched from several starting structures in PBEsol, corrected for its size, and set against HSE06's band edges", "program": "VASP 6.6.1, with our DFT code for the band edges and the permittivity, and pydefect 0.10.1 for the correction"}, "notes": ["Charges from +1 to −1 were calculated, in a supercell of 78 atoms whose images lie 11.4 Å apart. There, at one mean-value k-point, away from Γ, VASP relaxed 13 defect structures with PBEsol, and then, with r²SCAN, the best at each charge that the defect held. A relaxation stops, often at its first step in the second functional, once it is predicted to gain under 4 meV more in the first or 8 meV in the second, and that gain is counted. One that runs out of steps may have up to 50 meV left. The size correction (after Kumagai and Oba) uses a static permittivity of 15.6 to 19.2 by axis, from our DFT code's perturbation theory with r²SCAN. That functional gives this crystal a direct gap of only 0.39 eV, so the permittivity is a rough one, from a coarse k-mesh that avoids the points of high symmetry. Of three sites it is on the one that is lowest at a charge of +1, by 0.41 and 0.76 eV in PBEsol. Its other charges were started only there, and on another site its levels may differ.", "Only the nearest neighbours are listed, so longer bonds may be left out."], "caution": "Some of these results are doubtful; see the notes after them.", "structure": {"cell": {"a": 11.38, "b": 13.171, "c": 4.144}, "sites": [["Ca", "2a", 0, 0, 0], ["Ca", "4g", 0.0888, 0.2518, 0], ["Ca", "4g", 0.175, 0.5145, 0], ["Ga", "4h", 0.1723, 0.7121, 0.5], ["As", "4g", 0.1613, 0.8185, 0], ["As", "4h", 0.019, 0.407, 0.5], ["As", "4h", 0.1561, 0.0976, 0.5]], "relaxed_in": "r²SCAN", "starting_structure": "a measured one from the Crystallography Open Database"}, "values": {"host_band_gap_eV": 0.7, "stable_charges": [1, -1], "further_charges_may_be_stable": true, "transition_levels": [{"charges": "+1/-1", "above_valence_band_eV": 0.52, "below_conduction_band_eV": 0.18}], "formation_energy_with_fermi_level_at_valence_band_top_eV": {"+1": 0.76, "-1": 1.8}, "formation_energy_with_fermi_level_in_mid_gap_eV": 1.11, "growth_for_these_energies": {"favours_the_defect": "most", "chemical_potentials_from_elements_at_0_K_eV": {"S": -2.74, "As": -0.5}, "in_equilibrium_with": ["solid Ca₃Ga₂As₄ (structure by analogy)", "solid CaS from the Materials Project"]}}, "ground_state": {"method": "r²SCAN", "program": "our DFT code", "energy_above_hull_meV_per_atom": 0, "magnetic_order": "none"}, "notes_on_the_results": {"notes": ["Aligned by the mean electrostatic potential, HSE06's valence-band top lies 0.17 eV below r²SCAN's, and its conduction-band bottom 0.15 eV above r²SCAN's, whose gap is 0.37 eV with the supercell's settings. Unless it is said below, a deep level stays put while those edges move, so its depth changes by that edge's shift.", "The level (+1/−1) takes more than one electron at once, but there the charge 0 lies 0.00 eV higher with its electron self-trapped (and its self-interaction taken out), so near that a negative U isn't shown.", "At a charge of +1, it has 1 Ga at 2.48 Å and 2 Ca at 2.98 Å, where As had 1 Ga at 2.47 Å and 2 Ca at 3.00 Å. At a charge of −1, it has 6 Ca at 2.90 to 3.02 Å and 1 Ga at 3.38 Å, where As had 1 Ga at 2.47 Å and 6 Ca at 3.00 to 3.03 Å, and one Ga atom has moved 0.8 Å away from the defect's site.", "The following capture's numbers are only for information, and aren't settled, since one of its two states is never stable. At a charge of 0 the defect can capture a hole from the valence-band top, which frees 0.52 eV. The atoms then move, by 3.1 amu^½ Å in mass-weighted distance, and give 0.46 eV to phonons, so the emission peaks at 0.06 eV. Of that relaxation, 0.06 eV is the correction for the cell's size, mostly for the ions' polarisation beyond it. The motion and its forces are only those within the cell. By the forces that set off that motion, the phonons' mean energy is 21 meV, and so the Huang–Rhys factor is 22. That makes the band 0.23 eV wide at half its height in the cold, and 0.37 eV at 300 K. The two states' parabolas cross 0.00 eV up, which is the classical barrier to capture without light. Any error in HSE06's gap passes into these energies. This capture is at the level (+1/0), 0.52 eV above the valence-band top and 0.18 eV below the conduction-band bottom. That isn't among the levels above, since the state at a charge of 0 misses being stable by 0.00 eV where it comes nearest. In that state the electron traps itself. It is shared by two As that were already bonded, and hold 26% and 25% of its orbital. Their bond lengthens from 2.49 to 2.80 Å. The first As's bond to Ga, of 2.69 Å, shortens by 0.14 Å, and its 6 bonds to Ca, of 3.01 to 3.20 Å, change by between −0.10 and +0.04 Å.", "With the Fermi level at the valence-band top, the formation energy is 1.28 eV at a charge of 0. By these runs that charge is never stable.", "The remaining notes are on the crystal's structure and ground state.", "In r²SCAN, a gap as narrow as this crystal's is often half the real one, or less."], "on_the_method": {"known_error": "Twenty donors' levels were 0.15 eV from measured ones on average, but the seven deeper than 0.1 eV were 0.4 off and the worst 1.4; formation energies were 0.5 eV off for Schottky and Frenkel pairs, nearly all in halides, and a like calculation of neutral oxygen vacancies was 0.8 eV off."}}, "run_times": {"this_property": ["Our DFT code, r²SCAN single point (26 atoms, 20 k-points): 24 s on 4 vCPUs (AMD EPYC).", "Our DFT code, HSE06 single point with band energies (26 atoms, 24 k-points, bands at 2 k-points): 5.7 min on 32 vCPUs (AMD EPYC).", "Our DFT code, r²SCAN single point with band energies (26 atoms, 32 k-points, bands at 4 k-points): 29 s on 4 vCPUs (AMD EPYC).", "Our DFT code, r²SCAN DFPT permittivity and Born charges with their ground state (26 atoms, 12 k-points): 6.8 min on 16 vCPUs (AMD EPYC).", "Our DFT code, r²SCAN DFPT Γ-point phonons with their ground state (26 atoms, 12 k-points): 34 min on 16 vCPUs (AMD EPYC).", "pydefect, finite-size charge corrections, 18 runs: 2 to 3 s each on 4 vCPUs (AMD EPYC), summing to 45 s.", "Its runs, timed or not, include those on the perfect crystal, and any on an element, but not those behind its hull of competing phases."]}}